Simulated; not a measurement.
{"step": "CHCC* → CH* + C2*", "face": "NiAl(110)", "about": "Part of a network of reactions for the thermal atomic layer deposition of NiAl on itself. The slab was cut from the crystal at rev-vdW-DF2's lattice (a = 2.881 Å), and is 6.2 Å thick, with its lowest 50% of atoms held and Al and Ni outermost. In rev-vdW-DF2 it had the lowest surface energy of 8 endings of 5 low-index faces that aren't polar, each in its smallest cell, at chemical potentials midway between those of the film's equilibria with its two neighbouring solids. In rev-vdW-DF2's tests of this slab with Cl, CO and an adatom, a finer k-mesh than the energies' moved an energy of adsorption by up to 0.02 eV (1.2%), a wider cell (where the site was the same) by 0.01 eV (1.1%), and more held layers by 0.04 eV (2.9%), where the percentages are of those energies' mean size.", "method": "Plane-wave PAW DFT in our DFT code. rev-vdW-DF2 made the structures and vibrations, from starts that learned potentials proposed, and r²SCAN+rVV10, optB88-vdW and RPBE are single points on those structures. optB88-vdW is close kin to rev-vdW-DF2, so their agreement shows little, and RPBE has no dispersion, so it binds large fragments too weakly. A star marks what is adsorbed. Each fragment is alone in its cell on a clean face, where a film that grows is crowded and rough. Energies are electronic, with no zero-point energy unless they say so. The slab is Al32Ni32, with its lowest 32 atoms held, in a cell of 0.94 nm² by 22.5 Å, with a dipole correction. Its k-mesh is 2×2 shifted for structures and 3×3 for energies, which are extrapolated from a Gaussian smearing of 0.2 eV. Each energy had a search for lower electronic states. rev-vdW-DF2's also tested for a magnet, and the other methods have spin only where it found one. Wavenumbers are with the slab held still, so by the reduced mass the stretch of a bond to one of its atoms is too low, by up to about half where that atom is much the lighter. Reactants and products are each at their lowest found, and apart, from runs that aren't among those timed here. Atoms count as bonded within 1.22 times the sum of their covalent radii plus 0.1 Å, and hollows of different stacking aren't told apart.", "search": "The learned potential PET-MAD began 18 scans and 40 guesses with the bonds half made, and refined the lowest, which it also tried at 24 other places. Another learned potential climbed from 32 copies of the lowest tops. DFT tried 3 of the lowest paths, and a lower one may exist. Moves between sites and conformers are taken to be faster than the step. One calculator jumped between all these structures, which is the likely cause of any warning on its trajectory's energy.", "known_errors": ["Against 15 barriers of small molecules on Ru, Rh, Ir and NiAl, derived from measurements (three are those of functionals that match molecular beams, one of them RPBE), the mean absolute error was 0.41 eV (46% of the mean size) in rev-vdW-DF2, 0.50 (55%) in r²SCAN+rVV10, 0.35 (39%) in optB88-vdW and 0.16 (18%) in RPBE. On average rev-vdW-DF2 put the 7 from the gas 0.56 eV (77%) too low, the 5 splittings on the surface 0.29 eV (31%) too low and the 3 recombinations 0.28 eV (22%) too high. In rev-vdW-DF2, 29 differences between them of over 0.2 eV (0.87 on average) were 58% off, and 86% had the right sign. So rev-vdW-DF2 missed our pass mark (0.2 eV and 25%, with differences under 50% off and 85% right in sign). RPBE met it. Trends between faces are barely tested. No measured case had a halogen, a precursor or a large ligand, or was on Mo or a silicide.", "A random 162 steps were searched again on PET-MAD alone, about three times as hard and from another seed. In rev-vdW-DF2 its top was over 0.1 eV lower (about 14% of a typical barrier) in 24, and that much higher in 11. Only 10 of the lower ones were converged saddles that lead to the products, and those were at most 0.5 eV lower.", "As a test of the program alone, VASP made r²SCAN+rVV10 single points on the same structures for 1099 steps of smaller fragments without spin. Its barriers differed from our DFT code's by a mean 0.004 eV (0.6% of their mean size), and by at most 0.03."], "outcome": "The top is a saddle that was converged on DFT's forces, with a negative curvature along its mode. DFT relaxations from its two sides gave the structures before and after it. Those could stop at 0.05 eV/Å, so either may be a shelf and no true minimum.", "top_above_the_reactants_eV": {"rev-vdW-DF2": 1.33, "r²SCAN+rVV10": 1.33, "optB88-vdW": 1.35, "RPBE": 1.34, "range": "0.02 eV, 1% of their mean size (0.02 eV without RPBE)"}, "reaction_energy_eV": {"rev-vdW-DF2": 0.08, "r²SCAN+rVV10": 0.04, "optB88-vdW": 0.02, "RPBE": 0.15, "range": "0.13 eV, of values near zero (0.06 eV without RPBE)", "signs": "too near zero to tell"}, "rates": {"about": "By transition-state theory, at kT/h over the highest in free energy of the top and the two sides, with no tunnelling, diffusion or count of equivalent paths. Where two fragments meet, a constant is per site, and is to be multiplied by both coverages. The adsorbate's atoms vibrate harmonically on a rigid slab, with imaginary modes and those under 50 cm⁻¹ raised to that, which understates the entropy of what is loosely bound.", "°C": [200, 300, 400], "forward": {"rev-vdW-DF2_zero_point_change_to_the_top_eV": -0.06, "rev-vdW-DF2_prefactor_over_the_top_at_300_°C_per_s": "4.3e+12", "log10_rate_constant_per_s": {"rev-vdW-DF2": [-0.9, 1.5, 3.2], "r²SCAN+rVV10": [-1.0, 1.4, 3.1], "optB88-vdW": [-1.1, 1.3, 3.0], "RPBE": [-1.0, 1.4, 3.1], "range": [0.2, 0.2, 0.2], "range_without_RPBE": [0.2, 0.2, 0.2]}}, "backward": {"rev-vdW-DF2_zero_point_change_to_the_top_eV": -0.01, "rev-vdW-DF2_prefactor_over_the_top_at_300_°C_per_s": "5.8e+12", "log10_rate_constant_per_s": {"rev-vdW-DF2": [-0.4, 1.9, 3.5], "r²SCAN+rVV10": [-1.0, 1.4, 3.1], "optB88-vdW": [-1.3, 1.1, 2.9], "RPBE": [0.2, 2.4, 4.0], "range": [1.5, 1.3, 1.1], "range_without_RPBE": [0.9, 0.8, 0.6]}}}, "in_rev-vdW-DF2": {"apart": {"CHCC*": "C to 2 Al and 2 Ni; C to 1 Al and 1 Ni (×2)", "CH*": "C to 2 Al and 2 Ni", "C2*": "C to 1 Al and 2 Ni (×2)"}, "along_the_path": {"before": {"eV_against_the_top_on_the_structures_mesh": -0.81, "parting_C2–C3_Å": 1.39, "bonded": "C to 2 Al and 1 Ni; C to 1 Al and 1 Ni; C to 1 Al and 2 Ni"}, "top": {"eV_against_the_top_on_the_structures_mesh": 0.0, "parting_C2–C3_Å": 1.95, "bonded": "C to 2 Al and 1 Ni (×2); C to 2 Al and 2 Ni"}, "after": {"eV_against_the_top_on_the_structures_mesh": -0.26, "parting_C2–C3_Å": 2.54, "bonded": "C to 2 Al and 1 Ni (×2); C to 2 Al and 2 Ni"}}, "at_the_top": {"bonds_to_the_slab_Å": {"C1–Ni(s)": [1.91], "C1–Al(s)": [2.09, 2.13], "C2–Ni(s)": [1.86], "C2–Al(s)": [2.17, 2.22], "C3–Ni(s)": [1.97, 2.0], "C3–Al(s)": [2.12, 2.29]}, "own_bonds_Å": {"C1–C2": 1.31, "C3–H4": 1.1}, "bader_charge_e": -2.5, "bader_charges_e": {"C1": -0.87, "C2": -0.62, "C3": -1.08, "H4": 0.07}, "work_function_eV": {"clean": 4.89, "with_it": 4.81}, "d_band_centre_of_the_bonded_atoms_when_clean_eV": -1.53, "largest_move_of_a_slab_atom_Å": 0.4, "wavenumbers_cm-1": "352i 299 361 404 418 460 471 505 734 943 1501 2990", "structure_Å": "C1 0.00 0.00 1.19; C2 1.06 -0.77 1.23; C3 2.96 -0.38 0.99; H4 3.10 -0.30 2.08; Al(s) -0.53 -1.65 -0.05; Al(s) 1.41 0.97 -0.02; Ni(s) -1.22 0.83 -0.02; Ni(s) 2.00 -1.86 0.05; Al(s) 4.50 -1.50 0.07; Ni(s) 3.83 1.03 -0.06"}}, "run_times": ["a search for a fragment's poses with the learned potential PET-MAD (68 atoms): 251 s on 16 vCPUs (AMD EPYC).", "a search for a step's saddles with the learned potential PET-MAD (68 atoms): 211 s on 16 vCPUs (AMD EPYC).", "rev-vdW-DF2 search for a saddle and its ends in our DFT code, with the learned potential PET-MAD choosing the steps, 2 runs (68 atoms): 345 to 438 s each on 16 vCPUs (AMD EPYC).", "rev-vdW-DF2 relaxation of a slab in our DFT code (64 atoms): 23 s on 16 vCPUs (AMD EPYC).", "rev-vdW-DF2 single point on a slab in our DFT code, with a search for lower electronic states, 3 runs (64 to 68 atoms): 11 to 148 s each on 16 vCPUs (AMD EPYC).", "r²SCAN+rVV10 single point on a slab in our DFT code, with a search for lower electronic states, 2 runs (64 to 68 atoms): 71 to 79 s each on 16 vCPUs (AMD EPYC).", "optB88-vdW single point on a slab in our DFT code, with a search for lower electronic states, 2 runs (64 to 68 atoms): 18 to 28 s each on 16 vCPUs (AMD EPYC).", "RPBE single point on a slab in our DFT code, with a search for lower electronic states, 2 runs (64 to 68 atoms): 17 to 30 s each on 16 vCPUs (AMD EPYC).", "searches for saddles and their ends with a learned potential, and not DFT (68 atoms): 11 s on one shared H100.", "rev-vdW-DF2 force constants of an adsorbate by finite differences in our DFT code (68 atoms): 213 s on 16 vCPUs (AMD EPYC)."]}